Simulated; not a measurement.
{"step": "H2O* → OH* + H*", "face": "CsCl-type RuSi(110)", "about": "Part of a network of reactions for the thermal atomic layer deposition of RuSi on itself. The slab was cut from the crystal at rev-vdW-DF2's lattice (a = 2.931 Å), and is 6.3 Å thick, with its lowest 50% of atoms held and Ru and Si outermost. In rev-vdW-DF2 it had the lowest surface energy of 8 endings of 5 low-index faces that aren't polar, each in its smallest cell, at chemical potentials midway between those of the film's equilibria with its two neighbouring solids. In rev-vdW-DF2's tests of this slab with Cl, CO and an adatom, a finer k-mesh than the energies' moved an energy of adsorption by up to 0.03 eV (1.5%), a wider cell (where the site was the same) by 0.02 eV (1.1%), and more held layers by 0.04 eV (2.2%), where the percentages are of those energies' mean size. The film is taken to be this form of the crystal, though it may grow in another, or be amorphous.", "method": "Plane-wave PAW DFT in our DFT code. rev-vdW-DF2 made the structures and vibrations, from starts that learned potentials proposed, and r²SCAN+rVV10, optB88-vdW and RPBE are single points on those structures. optB88-vdW is close kin to rev-vdW-DF2, so their agreement shows little, and RPBE has no dispersion, so it binds large fragments too weakly. A star marks what is adsorbed. Each fragment is alone in its cell on a clean face, where a film that grows is crowded and rough. Energies are electronic, with no zero-point energy unless they say so. The slab is Ru32Si32, with its lowest 32 atoms held, in a cell of 0.97 nm² by 22.5 Å, with a dipole correction. Its k-mesh is 2×2 shifted for structures and 3×3 for energies, which are extrapolated from a Gaussian smearing of 0.2 eV. Each energy had a search for lower electronic states. rev-vdW-DF2's also tested for a magnet, and the other methods have spin only where it found one. Wavenumbers are with the slab held still, so by the reduced mass the stretch of a bond to one of its atoms is too low, by up to about half where that atom is much the lighter. Reactants and products are each at their lowest found, and apart, from runs that aren't among those timed here. Free molecules and solids were relaxed in rev-vdW-DF2 too, in cells and meshes of their own, and each method has one cutoff for them and the slab. Atoms count as bonded within 1.22 times the sum of their covalent radii plus 0.1 Å, and hollows of different stacking aren't told apart.", "search": "The learned potential PET-MAD began 18 scans and 40 guesses with the bonds half made, and refined the lowest, which it also tried at 24 other places. Another learned potential climbed from 32 copies of the lowest tops. DFT tried 2 of the lowest paths, and a lower one may exist. Moves between sites and conformers are taken to be faster than the step. One calculator jumped between all these structures, which is the likely cause of any warning on its trajectory's energy.", "known_errors": ["Against 15 barriers of small molecules on Ru, Rh, Ir and NiAl, derived from measurements (three are those of functionals that match molecular beams, one of them RPBE), the mean absolute error was 0.41 eV (46% of the mean size) in rev-vdW-DF2, 0.50 (55%) in r²SCAN+rVV10, 0.35 (39%) in optB88-vdW and 0.16 (18%) in RPBE. On average rev-vdW-DF2 put the 7 from the gas 0.56 eV (77%) too low, the 5 splittings on the surface 0.29 eV (31%) too low and the 3 recombinations 0.28 eV (22%) too high. In rev-vdW-DF2, 29 differences between them of over 0.2 eV (0.87 on average) were 58% off, and 86% had the right sign. So rev-vdW-DF2 missed our pass mark (0.2 eV and 25%, with differences under 50% off and 85% right in sign). RPBE met it. Trends between faces are barely tested. No measured case had a halogen, a precursor or a large ligand, or was on Mo or a silicide.", "A random 162 steps were searched again on PET-MAD alone, about three times as hard and from another seed. In rev-vdW-DF2 its top was over 0.1 eV lower (about 14% of a typical barrier) in 24, and that much higher in 11. Only 10 of the lower ones were converged saddles that lead to the products, and those were at most 0.5 eV lower.", "As a test of the program alone, VASP made r²SCAN+rVV10 single points on the same structures for 1099 steps of smaller fragments without spin. Its barriers differed from our DFT code's by a mean 0.004 eV (0.6% of their mean size), and by at most 0.03."], "outcome": "The top is a saddle that was converged on DFT's forces, with a negative curvature along its mode. DFT relaxations from its two sides gave the structures before and after it. Those could stop at 0.05 eV/Å, so either may be a shelf and no true minimum.", "top_above_the_reactants_eV": {"rev-vdW-DF2": 0.83, "r²SCAN+rVV10": 1.02, "optB88-vdW": 0.78, "RPBE": 0.9, "range": "0.24 eV, 27% of their mean size (0.24 eV without RPBE)"}, "top_above_the_free_molecule_eV": {"rev-vdW-DF2": 0.39, "r²SCAN+rVV10": 0.45, "optB88-vdW": 0.35, "RPBE": 0.84, "range": "0.49 eV, 97% of their mean size (0.10 eV without RPBE)", "signs": "agree"}, "reaction_energy_eV": {"rev-vdW-DF2": -0.19, "r²SCAN+rVV10": -0.13, "optB88-vdW": -0.34, "RPBE": -0.17, "range": "0.21 eV, 101% of their mean size (0.21 eV without RPBE)", "signs": "agree"}, "rates": {"about": "By transition-state theory, at kT/h over the highest in free energy of the top and the two sides, with no tunnelling, diffusion or count of equivalent paths. Where two fragments meet, a constant is per site, and is to be multiplied by both coverages. The adsorbate's atoms vibrate harmonically on a rigid slab, with imaginary modes and those under 50 cm⁻¹ raised to that, which understates the entropy of what is loosely bound.", "°C": [200, 300, 400], "forward": {"rev-vdW-DF2_zero_point_change_to_the_top_eV": -0.17, "rev-vdW-DF2_prefactor_over_the_top_at_300_°C_per_s": "4.8e+11", "log10_rate_constant_per_s": {"rev-vdW-DF2": [4.7, 5.9, 6.8], "r²SCAN+rVV10": [2.7, 4.3, 5.4], "optB88-vdW": [5.2, 6.3, 7.1], "RPBE": [4.0, 5.3, 6.3], "range": [2.5, 2.0, 1.7], "range_without_RPBE": [2.5, 2.0, 1.7]}}, "backward": {"rev-vdW-DF2_zero_point_change_to_the_top_eV": -0.04, "rev-vdW-DF2_prefactor_over_the_top_at_300_°C_per_s": "2.3e+12", "log10_rate_constant_per_s": {"rev-vdW-DF2": [1.9, 3.8, 5.0], "r²SCAN+rVV10": [0.7, 2.7, 4.1], "optB88-vdW": [0.8, 2.8, 4.3], "RPBE": [1.4, 3.3, 4.7], "range": [1.2, 1.1, 0.9], "range_without_RPBE": [1.2, 1.1, 0.9]}}, "from_the_gas": {"about": "Of an ideal gas that is trapped at every collision, and then either leaves or takes this step, on 15 sites a nm².", "collisions_per_site_and_s_at_10_Pa": [19000.0, 17000.0, 16000.0], "log10_chance_per_collision": {"rev-vdW-DF2": [-6.1, -5.5, -5.1], "r²SCAN+rVV10": [-6.8, -6.1, -5.5], "optB88-vdW": [-5.7, -5.1, -4.7], "RPBE": [-10.9, -9.5, -8.4], "range": [5.2, 4.4, 3.7], "range_without_RPBE": [1.1, 1.0, 0.8]}}}, "in_rev-vdW-DF2": {"apart": {"H2O*": "O to 1 Ru", "H*": "H to 1 Ru", "OH*": "O to 1 Si"}, "along_the_path": {"before": {"eV_against_the_top_on_the_structures_mesh": -0.61, "parting_O1–H3_Å": 0.98, "bonded": "no bond to the slab"}, "top": {"eV_against_the_top_on_the_structures_mesh": 0.0, "parting_O1–H3_Å": 1.31, "bonded": "O to 1 Si; H to 1 Ru"}, "after": {"eV_against_the_top_on_the_structures_mesh": -1.05, "parting_O1–H3_Å": 2.7, "bonded": "O to 1 Si; H to 1 Ru"}}, "at_the_top": {"bonds_to_the_slab_Å": {"O1–Si(s)": [1.85], "H3–Ru(s)": [1.93]}, "own_bonds_Å": {"O1–H2": 0.98}, "bader_charge_e": -0.42, "bader_charges_e": {"O1": -1.23, "H2": 0.56, "H3": 0.25}, "work_function_eV": {"clean": 5.14, "with_it": 4.83}, "d_band_centre_of_the_bonded_atoms_when_clean_eV": -1.33, "largest_move_of_a_slab_atom_Å": 0.44, "wavenumbers_cm-1": "1293i 124 219 390 450 701 880 1123 3541", "structure_Å": "O1 0.00 0.00 2.21; H2 0.84 0.02 2.73; H3 -0.25 1.14 1.62; Si(s) 0.20 -0.50 0.44; Ru(s) -0.64 1.88 -0.12"}}, "notes": ["No barrier was sought between the gas and its adsorbed state."], "run_times": ["a search for a fragment's poses with the learned potential PET-MAD (67 atoms): 131 s on 16 vCPUs (AMD EPYC).", "a search for a step's saddles with the learned potential PET-MAD (67 atoms): 1,470 s on 16 vCPUs (AMD EPYC).", "rev-vdW-DF2 search for a saddle and its ends in our DFT code, with the learned potential PET-MAD choosing the steps (67 atoms): 272 s on 16 vCPUs (AMD EPYC).", "rev-vdW-DF2 relaxation of a slab in our DFT code (64 atoms): 22 s on 16 vCPUs (AMD EPYC).", "rev-vdW-DF2 single point on a slab in our DFT code, with a search for lower electronic states, 3 runs (64 to 67 atoms): 13 to 192 s each on 16 vCPUs (AMD EPYC).", "r²SCAN+rVV10 single point on a slab in our DFT code, with a search for lower electronic states, 2 runs (64 to 67 atoms): 57 to 71 s each on 16 vCPUs (AMD EPYC).", "optB88-vdW single point on a slab in our DFT code, with a search for lower electronic states, 2 runs (64 to 67 atoms): 25 to 38 s each on 16 vCPUs (AMD EPYC).", "RPBE single point on a slab in our DFT code, with a search for lower electronic states, 2 runs (64 to 67 atoms): 15 to 26 s each on 16 vCPUs (AMD EPYC).", "searches for saddles and their ends with a learned potential, and not DFT (67 atoms): 16 s on one shared H100.", "rev-vdW-DF2 force constants of an adsorbate by finite differences in our DFT code (67 atoms): 164 s on 16 vCPUs (AMD EPYC)."]}